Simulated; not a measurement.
{"formula": "YMg5Rh", "space_group": "Cmcm", "property": "surface energy and work function", "of": {"face": "(1 0 0)", "termination": "YMg5Rh, with YMg5Rh at 2.13 Å beneath it as cut"}, "method": {"name": "r²SCAN on a slab", "program": "dft", "known_error": "In our r²SCAN tests, work functions were 0.2 eV too low on average and up to 0.7 (37 faces of 16 crystals), and five elements' mean surface energies within 21% of measurement; compounds' are untested."}, "notes": ["The surface stress is rough: in our test on one face of a metal, it went from 0.8 to 1.9 N/m with the mesh and the thickness.", "The cut breaks 19.6 Mg–Mg (3.05 to 3.16 Å), 11.2 Y–Mg (3.38 to 3.39 Å), 5.6 Mg–Rh (2.74 Å) and 2.8 Y–Rh (2.98 Å) bonds per nm², for the two new faces together.", "The slab is bare and stoichiometric. A learned potential (PET-OMat) chose its cut and starting positions, from which r²SCAN relaxed it. A reconstruction may have been missed, and no other thickness was tried."], "values": {"surface_energy_J_per_m2": 1.02, "work_function_eV": 3.57, "tensile_surface_stress_averaged_over_directions_N_per_m": 1.0, "outer_atoms_move_out_from_slab_middle_A": {"Mg": {"least": 0.02, "greatest": 0.12}, "Rh": -0.33, "Y": -0.14}}, "structure": {"cell": {"a": 4.267, "b": 10.046, "c": 14.2}, "sites": [["Y", "4c", 0, 0.1132, 0.25], ["Mg", "4a", 0, 0, 0], ["Mg", "8f", 0, 0.2953, 0.5758], ["Mg", "8f", 0, 0.4002, 0.1432], ["Rh", "4c", 0, 0.8197, 0.25]], "relaxed_in": "r²SCAN", "starting_structure": "a guess, made by putting other elements into another crystal's structure, and relaxing or resizing it with learned potentials", "slab": {"atoms": 84, "thickness_A": 12.8, "surface_cell": {"a": 10.05, "b": 14.2, "gamma": 90.0}}}, "ground_state": {"method": "r²SCAN", "program": "dft", "energy_above_hull_meV_per_atom": 0, "magnetic_order": "none"}, "run_times": {"this_property": ["The learned potential PET-OMat, first guess at the structure, which DFT may not use (14 atoms): 11 s on 4 vCPUs (Intel Xeon).", "The learned potential PET-OMat, screening and relaxations of candidate slabs, 3 runs (at most 112 atoms): from 35 s (1 face) to 6.5 min (13 faces) on 16 vCPUs, summing to 7.7 min.", "r²SCAN relaxation in a fixed cell, 5 runs (cell with vacuum): from 16 s (14 atoms, 81 k-points, 4 steps) to 63 s (84 atoms, 12 k-points, 5 steps) on 16 vCPUs, summing to 3.5 min.", "r²SCAN single point, 9 runs: from 13 s (14 atoms, 676 k-points) to 70 s (84 atoms, 24 k-points, cell with vacuum) on 16 vCPUs, summing to 5.5 min.", "Together these used 4.5 vCPU-hours.", "These runs were for 5 cuts of its faces together."]}}